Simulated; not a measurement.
{"formula": "C8H7N3S2", "space_group": "P2_12_12_1", "property": "orbital make-up of the electronic states", "method": {"name": "r²SCAN+rVV10, with Löwdin's projections of the states", "program": "our DFT code", "known_error": "In our tests on 61 crystals, our DFT code and VASP agreed within 0.05 eV on a centre and 1 point on a share nine times in ten, but another choice of orbitals often changes a share by 10 to 60% of itself, and typically moves a centre by 0.1 eV, or by 0.3 for an early metal's d and 0.7 for a metal's p."}, "notes": ["Our DFT code projects the states on free atoms' orbitals, made orthogonal by Löwdin's method, and our own script averages over energy, so counts and shares are approximate.", "A shell's centre is the mean energy of the middle 80% of its filled states, over all its element's atoms, and its marks are the means around their 10% and 90% points. Its count includes its share of the bonds, so a formally empty shell has one too.", "Energies are from the valence-band top, and states are counted down to −12 eV. A shell may have gaps between its marks, so its centre is a mean and needn't be a level. Weight in a distant band can pull a mark far out, and the centre too.", "The shares of the highest filled and the lowest empty state are means over any states that are degenerate with them. Those within 0.3 eV can differ, since a flatter band nearby can outweigh that state.", "The rest of the states lies in shells that aren't named, such as most elements' outer s, or in no orbital, as between the atoms.", "The remaining notes are on the crystal's structure and ground state.", "In a crystal of molecules, the gap in r²SCAN+rVV10 was typically 35 to 45% narrower than by G₀W₀ in our tests."], "caution": "Some of these results are doubtful; see the notes after them.", "values": {"filled_shells": {"C 2p": {"electrons_per_atom": 2.5, "centre_eV": -5.57, "lower_mark_eV": -10.0, "upper_mark_eV": -1.4}, "H 1s": {"electrons_per_atom": 0.6, "centre_eV": -7.04, "lower_mark_eV": -10.3, "upper_mark_eV": -4.0}, "N 2p": {"electrons_per_atom": 3.6, "centre_eV": -6.34, "lower_mark_eV": -10.3, "upper_mark_eV": -1.1}, "S 3p": {"electrons_per_atom": 4.4, "centre_eV": -1.62, "lower_mark_eV": -5.2, "upper_mark_eV": -0.2}}, "shares_within_0.3_eV_of_the_valence_band_top_percent": {"S 3p": 58, "C 2p": 26, "N 2p": 14, "the rest": 2}, "shares_within_0.3_eV_of_the_conduction_band_bottom_percent": {"C 2p": 61, "S 3p": 19, "N 2p": 14, "H 1s": 1, "the rest": 5}, "shares_of_the_highest_filled_state_percent": {"S 3p": 49, "C 2p": 32, "N 2p": 17, "the rest": 2}, "shares_of_the_lowest_empty_state_percent": {"C 2p": 64, "S 3p": 17, "N 2p": 13, "H 1s": 1, "the rest": 5}}, "structure": {"cell": {"a": 4.408, "b": 8.63, "c": 21.985}, "sites": [["C", "4a", 0.0073, 0.0442, 0.3589], ["C", "4a", 0.0432, 0.8268, 0.1372], ["C", "4a", 0.0672, 0.9505, 0.9519], ["C", "4a", 0.0922, 0.1876, 0.3849], ["C", "4a", 0.1315, 0.9054, 0.3785], ["C", "4a", 0.1537, 0.0937, 0.9255], ["C", "4a", 0.1705, 0.3263, 0.7108], ["C", "4a", 0.1909, 0.8143, 0.9318], ["H", "4a", 0.0997, 0.4509, 0.512], ["H", "4a", 0.0652, 0.7975, 0.3571], ["H", "4a", 0.156, 0.7192, 0.5258], ["H", "4a", 0.0408, 0.3244, 0.9214], ["H", "4a", 0.1183, 0.7045, 0.9508], ["H", "4a", 0.1623, 0.0905, 0.7016], ["H", "4a", 0.2283, 0.5592, 0.7057], ["N", "4a", 0.0304, 0.2274, 0.9473], ["N", "4a", 0.2051, 0.5444, 0.1874], ["N", "4a", 0.2446, 0.8094, 0.1845], ["S", "4a", 0.0203, 0.5049, 0.3892], ["S", "4a", 0.0756, 0.8313, 0.7309]], "relaxed_in": "r²SCAN+rVV10", "starting_structure": "a measured one from the Crystallography Open Database"}, "ground_state": {"method": "r²SCAN+rVV10", "program": "our DFT code", "energy_above_hull_meV_per_atom": 125, "magnetic_order": "none"}, "notes_on_the_results": {"notes": ["What a shell has below the lowest energy that is counted, as in the 2s bands of N, O and F, is left out, so its count can be short. That limit may run through a band here, so the marks and centres of H 1s and N 2p may depend on it."]}, "run_times": {"this_property": ["Our DFT code, r²SCAN+rVV10 single point with density of states (80 atoms, 54 k-points, 273-point k-mesh for the density of states): 9.2 min on 16 vCPUs (Intel Xeon)."]}}